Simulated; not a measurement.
{"formula": "La4Ni3O10", "space_group": "Cmce", "property": "the elastic constants, and the bulk, shear and Young's moduli, in a hybrid", "method": {"name": "small strains in a hybrid, starting from the crystal as relaxed in HSEsol", "program": "dft", "run_in": "HSEsol", "as_run": ["There are no elastic constants in HSEsol. A strained cell's energy doesn't fit a stress that is linear in the strain, as happens near an instability. That was in r²SCAN at HSEsol's lattice, where the cells are first relaxed, so none was run in HSEsol."], "in_general": "The crystal is strained slightly along each independent direction, in the hybrid that relaxed it and its own magnetic order. Each cell's atoms are relaxed on a coarse k-mesh, and r²SCAN's change of stress on a fine one corrects for that, except in a magnetic or correlated insulator, or where a strain nearly closes r²SCAN's gap. The moduli are Hill's means at 0 K. The DFT code relaxes the crystal and each strained cell's atoms, and gives the stresses. Our own scripts combine them and fit the constants."}, "values": {"bulk_modulus_in_GPa": null, "shear_modulus_in_GPa": null, "Young's_modulus_in_GPa": null}, "structure": {"cell": {"a": 5.35, "b": 27.574, "c": 5.44}, "sites": [["La", "8f", 0, 0.068, 0.4988], ["La", "8f", 0, 0.1985, 0.49], ["Ni", "4a", 0, 0, 0], ["Ni", "8f", 0, 0.1387, 0.9987], ["O", "8e", 0.25, 0.0098, 0.25], ["O", "8e", 0.25, 0.1324, 0.25], ["O", "8e", 0.25, 0.3549, 0.25], ["O", "8f", 0, 0.0659, 0.9396], ["O", "8f", 0, 0.2165, 0.0412]], "relaxed_in": "HSEsol", "starting_structure": "a measured one from the Crystallography Open Database"}, "notes_on_the_results": {"notes": ["There are no elastic constants in HSEsol. A strained cell's energy doesn't fit a stress that is linear in the strain, as happens near an instability. That was in r²SCAN at HSEsol's lattice, where the cells are first relaxed, so none was run in HSEsol."]}, "run_times": {"this_calculation": ["r²SCAN relaxation in a fixed cell for the elastic constants, 7 runs (34 atoms, 9×9×9 k-mesh, spin-polarised): from 15 min (7 steps) to 1.8 h (13 steps) on 16 vCPUs, summing to 7.7 h."]}}